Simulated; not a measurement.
{"formula": "Y3Ga5TiO14", "space_group": "P321", "property": "Seebeck coefficient against doping and temperature", "of": {"carriers": "electrons"}, "method": {"name": "Boltzmann equation at a constant relaxation time, on HSE06's bands with spin–orbit coupling, as our own script fitted them to its levels and r²SCAN's", "program": "The DFT code and BoltzTraP2 26.3.1", "known_error": "In our only tests with gaps over 1 eV in r²SCAN, on three oxides and TiCoSb, whose gaps reach 2.2 eV, it fell short of all 14 measured coefficients, typically by a third."}, "notes": ["BoltzTraP2 interpolated the bands from 70 k-points that symmetry leaves distinct, and misses further points near the edges by about 1 meV.", "Each mass is that of one parabolic band with as many electrons and the same conductivity or Seebeck coefficient.", "While one sign of carrier conducts, the coefficient depends on how the relaxation time changes with energy, and not on its length. The second set of values has scattering in proportion to the density of states, which in doped crystals missed measurements by more, nearly always falling short, and sometimes had the wrong sign.", "The highest power factor is sought among the dopings of 10¹⁷ to 10²¹ per cm³ that give the coefficient the carriers' own sign, and leave the Fermi level within 0.5 eV of the gap.", "Doping only moves the Fermi level in the static crystal's bands, which is crude at 10²¹ per cm³. Phonon drag and polarons are left out, and whether the crystal can be so doped or so heated isn't calculated.", "The remaining notes are on the crystal's structure and ground state.", "In a wide-gap oxide of Ti, V, Nb, Ta, Mo or W, the gap in r²SCAN is typically 0 to 15% below the measured edge of absorption, by our tests."], "caution": "Some of these results are doubtful; see the notes after them.", "structure": {"cell": {"a": 7.952, "c": 5.037}, "sites": [["Y", "3e", 0.422, 0, 0], ["Ga", "2d", "1/3", "2/3", 0.4629], ["Ga", "3f", 0.76, 0, 0.5], ["Ti", "1a", 0, 0, 0], ["O", "2d", "1/3", "2/3", 0.8203], ["O", "6g", 0.0664, 0.2206, 0.76], ["O", "6g", 0.1334, 0.674, 0.2875]], "relaxed_in": "r²SCAN", "starting_structure": "a guess, made by putting other elements into a known structure and scaling its cell"}, "values": {"net_doping_per_cm3": [1e+18, 1e+19, 1e+20, 1e+21], "seebeck_coefficient_microvolt_per_K": {"300 K": [-657, -460, -266, -79], "600 K": [-712, -513, -314, -110], "900 K": [-738, -540, -341, -140]}, "seebeck_coefficient_with_scattering_by_density_of_states_microvolt_per_K": {"300 K": [-602, -405, -225, -102], "600 K": [-705, -507, -311, -115], "900 K": [-731, -532, -334, -129]}, "seebeck_coefficient_by_axis_microvolt_per_K": {"a": {"300 K": [-572, -374, -176, 33], "600 K": [-625, -427, -227, -15], "900 K": [-662, -464, -265, -66]}, "c": {"300 K": [-666, -468, -273, -81], "600 K": [-716, -517, -318, -112], "900 K": [-741, -542, -343, -141]}}, "conductivity_over_relaxation_time_1e18_per_ohm_m_s": {"300 K": [0.012, 0.12, 1.2, 10], "600 K": [0.01, 0.1, 1.0, 8.8], "900 K": [0.0082, 0.082, 0.81, 7.0]}, "conductivity_over_relaxation_time_by_axis_1e18_per_ohm_m_s": {"a": {"300 K": [0.0017, 0.016, 0.14, 0.35], "600 K": [0.00068, 0.0067, 0.061, 0.26], "900 K": [0.00037, 0.0037, 0.035, 0.19]}, "c": {"300 K": [0.034, 0.34, 3.3, 30], "600 K": [0.029, 0.29, 2.9, 26], "900 K": [0.024, 0.24, 2.4, 21]}}, "fermi_level_above_the_conduction_band_bottom_eV": {"300 K": [-0.13, -0.07, -0.01, 0.09], "600 K": [-0.32, -0.2, -0.08, 0.08], "900 K": [-0.53, -0.35, -0.17, 0.04]}, "conductivity_mass_in_electron_masses": {"300 K": [2.3, 2.3, 2.4, 2.8], "600 K": [2.8, 2.8, 2.8, 3.2], "900 K": [3.4, 3.4, 3.5, 4.0]}, "seebeck_mass_in_electron_masses": {"300 K": [3.6, 3.6, 3.6, 2.7], "600 K": [2.7, 2.7, 2.7, 2.0], "900 K": [2.2, 2.2, 2.2, 1.8]}, "highest_power_factor_over_relaxation_time_1e10_W_per_m_K2_s": {"300 K": 11, "600 K": 14, "900 K": 15}, "doping_at_that_power_factor_per_cm3": {"300 K": 3e+20, "600 K": 4e+20, "900 K": 5e+20}, "seebeck_coefficient_at_that_power_factor_microvolt_per_K": {"300 K": -170, "600 K": -187, "900 K": -194}, "gap_of_these_bands_eV": 4.96}, "ground_state": {"method": "r²SCAN", "program": "dft", "energy_above_hull_meV_per_atom": 54, "magnetic_order": "none"}, "notes_on_the_results": {"notes": ["The bands are r²SCAN's, corrected by a fit to HSE06's own levels at 36 k-points. Near the edges the fit misses a point that is left out of it by about 2 meV, on average.", "The bands have a gap of 4.96 eV, against a gap of 3.68 eV in r²SCAN with spin–orbit coupling.", "Within 0.3 eV of their bottom, the conduction bands have minima at Γ (one valley).", "The values without an axis are for grains of all orientations side by side. It can conduct under 5% as well in the plane of a and b as it does at best, so the coefficient there is of little use."]}, "run_times": {"this_property": ["r²SCAN+SOC single point with band energies, 3 runs (23 atoms, 36 k-points): from 21 s (bands at 6 k-points) to 54 s (bands at 67 k-points) on 16 vCPUs (Intel Xeon), summing to 1.8 min.", "Gaussian-process model of a hybrid's correction to the bands, 3 runs: 1 to 3 s each on 4 vCPUs (AMD EPYC), summing to 6 s.", "HSE06+SOC single point with band energies, 4 runs (23 atoms, 18 k-points, light settings): from 3.8 min (bands at 6 k-points) to 5.2 min (bands at 9 k-points) on 32 vCPUs (Intel Xeon), summing to 17 min.", "BoltzTraP2, band interpolation and Boltzmann transport (23 atoms, 38 bands, 70 irreducible k-points): 12 s on 4 vCPUs (AMD EPYC).", "BoltzTraP2, band interpolation and search for valleys (23 atoms, 38 bands, 70 irreducible k-points): 4 s on 4 vCPUs (AMD EPYC).", "Together these used 9.4 vCPU-hours."]}}